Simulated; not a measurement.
{"formula": "CsAg(BF4)2", "space_group": "R-3", "property": "orbital make-up of the electronic states", "method": {"name": "r²SCAN, with Löwdin's projections of the states", "program": "our DFT code", "known_error": "In our tests on 61 crystals, our DFT code and VASP agreed within 0.05 eV on a centre and 1 point on a share nine times in ten, but another choice of orbitals often changes a share by 10 to 60% of itself, and typically moves a centre by 0.1 eV, or by 0.3 for an early metal's d and 0.7 for a metal's p."}, "notes": ["Our DFT code projects the states on free atoms' orbitals, made orthogonal by Löwdin's method, and our own script averages over energy, so counts and shares are approximate.", "A shell's centre is the mean energy of the middle 80% of its filled states, over all its element's atoms, and its marks are the means around their 10% and 90% points. Its count includes its share of the bonds, so a formally empty shell has one too.", "What a shell has below the lowest energy that is counted, as in the 2s bands of N, O and F, is left out, so its count can be short.", "Energies are from the valence-band top, and states are counted down to −12 eV, or −17 for Cs 5p. A shell may have gaps between its marks, so its centre is a mean and needn't be a level. Weight in a distant band can pull a mark far out, and the centre too.", "The shares of the highest filled and the lowest empty state are means over any states that are degenerate with them. Those within 0.3 eV can differ, since a flatter band nearby can outweigh that state.", "The empty d shell of Cs isn't projected on, so the other atoms' shares take in part of that weight.", "These states are calculated without spin–orbit coupling, which would split Cs 5p.", "The remaining notes are on the crystal's structure and ground state.", "r²SCAN puts Cu's and Ag's filled d levels too high, so such a compound's gap is typically 1 to 2 eV too narrow, and can close."], "caution": "Some of these results are doubtful; see the notes after them.", "values": {"filled_shells": {"Cs 5p": {"electrons_per_atom": 6.0, "centre_eV": -5.97, "lower_mark_eV": -6.6, "upper_mark_eV": -4.5}, "Ag 4d": {"electrons_per_atom": 10.0, "centre_eV": -0.39, "lower_mark_eV": -1.2, "upper_mark_eV": 0.0}, "B 2p": {"electrons_per_atom": 0.8, "centre_eV": -6.63, "lower_mark_eV": -6.8, "upper_mark_eV": -5.7}, "F 2p": {"electrons_per_atom": 5.6, "centre_eV": -4.38, "lower_mark_eV": -7.2, "upper_mark_eV": -2.8}}, "shares_within_0.3_eV_of_the_valence_band_top_percent": {"Ag 4d": 89, "F 2p": 10, "the rest": 1}, "shares_within_0.3_eV_of_the_conduction_band_bottom_percent": {"F 2p": 4, "B 2p": 1, "the rest": 94}, "shares_of_the_highest_filled_state_percent": {"Ag 4d": 87, "F 2p": 12, "the rest": 1}, "shares_of_the_lowest_empty_state_percent": {"F 2p": 3, "B 2p": 1, "the rest": 96}}, "structure": {"cell": {"a": 5.204, "c": 24.259}, "sites": [["Cs", "3a", 0, 0, 0], ["Ag", "3b", 0, 0, 0.5], ["B", "6c", 0, 0, 0.2436], ["F", "6c", 0, 0, 0.3017], ["F", "18f", 0.0228, 0.2656, 0.7749]], "relaxed_in": "r²SCAN", "starting_structure": "a calculated one from the Alexandria database"}, "ground_state": {"method": "r²SCAN", "program": "our DFT code", "energy_above_hull_meV_per_atom": 16, "magnetic_order": "none"}, "notes_on_the_results": {"notes": ["The highest energy at which Cs 5p holds most of the states is −5.67 eV, and the next band begins 1.15 eV above that.", "The rest of the states lies in shells that aren't named, such as most elements' outer s, or in no orbital, as between the atoms. At the conduction-band bottom it is so large that the named shells are a poor description. Most metals' empty p shells aren't projected on, so their neighbours' counts and shares take in part of that weight."]}, "run_times": {"this_property": ["Our DFT code, r²SCAN single point with density of states (12 atoms, 6×6×6 k-mesh, 13×13×13 k-mesh for the density of states): 17 s on 16 vCPUs (AMD EPYC)."]}}